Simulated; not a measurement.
{"formula": "LiPa5S8", "space_group": "C2", "property": "Bader charges", "method": {"name": "r²SCAN, with Bader's analysis of the density", "program": "our DFT code", "known_error": "In our tests on over 100 crystals, our DFT code's and VASP's mean charges of an element differed by 0.01 e in the median, and by about 0.3 e at most, in perchlorates, where our DFT code's match a calculation with all the electrons."}, "notes": ["A Bader charge is not an oxidation state: in a salt it's usually smaller, and in an alloy it also counts how the atoms share the space.", "Our own script averages the atoms' charges, and gives any maximum of the density on a bond between two like atoms of a non-metal or metalloid to those atoms.", "Electrons between the atoms, as in an electride, count as an atom's unless the density has a maximum there.", "The values leave out spin–orbit coupling.", "The remaining notes are on the crystal's structure and ground state.", "Few compounds of Pa have been made, so a missing competing phase is likelier than usual.", "A partly filled 5f shell has several states in r²SCAN, and a calculation can end in one that is up to 0.1 eV per atom above the lowest, with another gap and another ranking of the magnetic orders. An order of the 5f electrons can distort a crystal far more here than it really does: in our tests it strained a cubic one by 3.5%.", "r²SCAN puts the filled 5f levels of protactinium too high and the empty ones too low, which can close a gap.", "r²SCAN can give a metal moments that are too large, or that the real one lacks, and can choose the wrong order."], "caution": "The crystal's structure or ground state is in some doubt; see the notes after the results.", "structure": {"cell": {"a": 11.497, "b": 8.509, "c": 8.163, "beta": 134.59}, "sites": [["Li", "2a", 0, 0, 0], ["Pa", "2b", 0, 0.2373, 0.5], ["Pa", "4c", 0.1186, 0.6196, 0.8678], ["Pa", "4c", 0.25, 0.3504, 0.3739], ["S", "4c", 0.0689, 0.9452, 0.7534], ["S", "4c", 0.0829, 0.2982, 0.9019], ["S", "4c", 0.1815, 0.6722, 0.2619], ["S", "4c", 0.1856, 0.5257, 0.6144]], "relaxed_in": "r²SCAN", "starting_structure": "a calculated one from the Alexandria database"}, "values": {"mean_charges_e": {"Li": 0.91, "Pa": 1.92, "S": -1.31}, "mean_basin_volumes_Å3": {"Li": 4.0, "Pa": 19.8, "S": 22.6}}, "ground_state": {"method": "r²SCAN", "program": "our DFT code", "energy_above_hull_meV_per_atom": 71, "magnetic_order": "antiferromagnetic"}, "notes_on_the_results": {"notes": ["The remaining notes are on the crystal's structure and ground state.", "The crystal's relaxation began in space group I-4 with 14 atoms in the primitive cell, and didn't keep that symmetry.", "The ground state's moments on protactinium are the spins alone, without the orbital moments that spin–orbit coupling brings. The real moments on protactinium, and their order, may be quite different, or they may vanish.", "Spin–orbit coupling takes the ground state's density of states at the Fermi level from 0.61 to 0.97 per eV per atom. So large a change may come from a sharp peak, and is then unreliable."]}, "run_times": {"this_property": ["Our DFT code, r²SCAN single point with Bader charges (28 atoms, 144 k-points, spin-polarised): 7.8 min on 16 vCPUs (Intel Xeon)."]}}